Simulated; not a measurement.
{"formula": "Ca2GeSi2", "space_group": "C2/m", "property": "plasma frequency and Fermi velocity", "method": {"name": "r²SCAN", "program": "The DFT code and BoltzTraP2 26.3.1", "known_error": "In our tests on 28 metals, its plasma frequencies missed the measured ones by 13% in the median and were mostly too high, most of all in the magnets Fe and FeSn, at 1.7 and 2.6 times the measured."}, "notes": ["BoltzTraP2 interpolated the bands from 6282 irreducible k-points. The sums over the Fermi surface are at 300 K, without spin–orbit coupling. The plasma frequency is Drude's, unscreened. All electrons are taken to have one mean free path λ, which isn't calculated. Correlations that make electrons heavier are left out."], "structure": {"cell": {"a": 11.384, "b": 4.35, "c": 10.127, "beta": 115.38}, "sites": [["Ca", "4i", 0.1088, 0, 0.4104], ["Ca", "4i", 0.2728, 0, 0.8421], ["Ge", "4i", 0.478, 0, 0.1996], ["Si", "4i", 0.065, 0, 0.9372], ["Si", "4i", 0.3966, 0, 0.3892]], "relaxed_in": "r²SCAN", "starting_structure": "a calculated one from the Alexandria database"}, "values": {"plasma_frequency_eV": 2.27, "rms_fermi_velocity_1e5_m_per_s": 4.24, "resistivity_times_mean_free_path_1e-16_ohm_m2": 44.6, "lowest_plasma_frequency_eV": 1.62, "highest_plasma_frequency_eV": 3.02, "resistivity_times_mean_free_path_along_best_axis_1e-16_ohm_m2": 28.0, "resistivity_times_mean_free_path_along_worst_axis_1e-16_ohm_m2": 73.0}, "ground_state": {"method": "r²SCAN", "program": "dft", "energy_above_hull_meV_per_atom": 96, "magnetic_order": "none"}, "notes_on_the_results": {"notes": ["The plasma frequency is 3.02 eV along b, 1.91 at 11° from a and 1.62 at 11° from the normal to the ab plane, with a root mean square of 2.27. On their own k-mesh, these sums have 0.25 states per eV and atom at the Fermi level.", "The resistivity times λ is 28.0 × 10⁻¹⁶ Ω m² along b, 56.0 at 11° from a and 73.0 at 11° from the normal to the ab plane, with a harmonic mean of 44.6."]}, "run_times": {"this_property": ["r²SCAN single point with band energies, 11 runs (10 atoms, 240 k-points): from 9 s (bands at 282 k-points) to 2.0 min (bands at 2,094 k-points) on 16 vCPUs, summing to 6.8 min.", "BoltzTraP2, band interpolation and Boltzmann transport, 4 runs (10 atoms, 5 bands): from 3 s (112 irreducible k-points) to 14 s (1,876 irreducible k-points) on 4 vCPUs (AMD EPYC), summing to 25 s.", "BoltzTraP2, band interpolation and Boltzmann transport (10 atoms, 5 bands, 6,282 irreducible k-points): 94 s on 32 vCPUs (AMD EPYC).", "Together these used 2.7 vCPU-hours."]}}